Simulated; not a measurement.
{"molecule": "Pt(CO)3(CNMe)", "what": "How tricarbonyl(methyl isocyanide)platinum ionises, takes up an electron and breaks into ions, in the gas", "formula": "C5H3NO3Pt", "ligands": {"CO": "carbonyl", "CNMe": "methyl isocyanide"}, "about": "Each species is calculated as one molecule in vacuum, in its lowest form found. Molecules are chosen to fill series, and some have never been made.", "series": ["The ions of M(CO)3(CNMe), in the gas", "The ions of Pt(CO)3L (L neutral), in the gas", "Ions by the loss of CO from M(CO)3(CNMe), in the gas", "Ions by the loss of CO from Pt(CO)3L (L neutral), in the gas", "Ions by the loss of CNMe from M(CO)3(CNMe), in the gas", "Ions by the loss of L from Pt(CO)3L (L neutral), in the gas"], "method": {"program": "PySCF 2.15.1, with density fitting. Our own code converges most of its orbitals, by direct minimisation, moves the atoms, and does some of its sums in a faster order.", "structures": "Relaxed in ωB97X-D3(BJ) and def2-TZVP (def2-SVP on C and H past 12 atoms), with core potentials beyond Kr, and with diffuse s and p functions for an anion. Differences of its forces gave the harmonic vibrations. Hirshfeld's charges and spins rest on spherical, spin-restricted Hartree–Fock atoms in their ground configurations, with fractional fillings.", "search": "A neutral's shapes, conformers and spins were searched with the learned potential OrbMol-v2, and then with DFT. Each ion was relaxed in its likely spins, first in def2-SVP, from the neutral's structure, from forms that the potential proposed and, with up to 8 atoms, from stretched and bent ones. It's the lowest form that any start reached, even if its bonds changed. Other isomers weren't searched for, and may lie lower.", "energies": "Differences of single points on those structures, with all electrons and scalar relativity (X2C), in x2c-TZVPPall with diffuse s, p and d functions (on H, x2c-TZVPall with a diffuse s). Each electronic state is the lowest found in ωB97X-D3(BJ), and the other methods start from it. Open shells are unrestricted, and so is a singlet where that was found to lower it. The main method is ωB97M-V, whose VV10 term is added after convergence, and B2GP-PLYP is a double hybrid. Each species has the spin that is lowest in ωB97M-V, unless all three other functionals put another lower. PBE0, and r²SCAN more so, tend to spread a hole or an extra electron too widely, which makes such ions too stable. An anion counts only if it holds its electron, in ωB97M-V and at its own structure, since the energy of one that doesn't depends on the basis.", "shared_terms": "Every method's value includes the same spin–orbit shift, from two-component X2C with Boettger's screening, in a split-valence basis, with 30% exact and 70% non-collinear Slater exchange, whose spin part is scaled where a transition metal's spin would otherwise change. In tests that scaling itself lowered a state by up to 0.14 eV (2% of an ionisation energy), and which states had it isn't recorded. The shift can also miss much of a degenerate level's lowering, which matters most in small radicals of heavy metals. Adiabatic values and thresholds are for 0 K, with the same unscaled zero-point energies. Vertical ones have none. An affinity is positive where the anion lies below the neutral.", "neutrals_whose_search_was_refined_in_PBE0-D3(BJ)_in_dft": ["Pt(CO)3(CNMe)", "Pt(CO)2(CNMe)", "CO", "Pt(CO)3", "CNMe"]}, "checks_against_measurements": ["On 24 measured vertical ionisation energies of transition metals' compounds (d⁰ and d¹⁰ halides and oxides, metallocenes and two carbonyls), ωB97M-V is off by a mean of 0.22 eV (2.3%), which passes the limit of 5% that was set beforehand, as do its trends. It had no case like this one, so this counts as unchecked.", "On 23 measured adiabatic ionisation energies of transition metals' compounds (small oxides, carbonyls, Cp compounds and three monofluorides), ωB97M-V is off by a mean of 0.22 eV (2.9%), which passes the limit of 5% that was set beforehand, as do its trends. It had no case like this one, so this counts as unchecked.", "On 36 measured adiabatic electron affinities of transition metals' compounds (mostly oxides and carbonyls, with only two halides), ωB97M-V is off by a mean of 0.20 eV (9.8%), which passes the limit of 12% that was set beforehand, as do its trends. It had no case like this one, so this counts as unchecked.", "On 14 measured vertical detachment energies (two thirds of them of metal halides' closed-shell anions), ωB97M-V is off by a mean of 0.13 eV (2.7%), but that is too few to judge. It gave no value for 1 more. Its mean signed error is -2.0%, and its largest is 0.22 eV. Its differences between related molecules are 17% off, and 5 of the 5 that are clearly not zero have the right sign. The other methods' mean errors are PBE0-D3(BJ) 11.1% on 14, r²SCAN-D4 15.0% on 14, B2GP-PLYP-D3(BJ) 5.4% on 14, CCSD(T) 1.2% on 14.", "On 16 measured thresholds of dissociative ionisation (of halomethanes, three hydrides and three carbonyls), ωB97M-V is off by a mean of 0.25 eV (2.1%), which passes the limit of 3% that was set beforehand, as do its trends. It had no case like this one, so this counts as unchecked.", "Vertical affinities and the other thresholds have no check of their own."], "check_of_the_search": "120 of these molecules, of up to 25 atoms, were drawn at random and calculated again from other starts, with twice the search. Of 63 main-group ones, 59 kept their ionisation energies and adiabatic affinity within 0.05 eV (about 0.5% of an ionisation energy), and in 1 a value changed by over 0.2 eV or only one search found the ion. Of 57 with a transition metal, 54 kept their ionisation energies and adiabatic affinity within 0.05 eV (about 0.5% of an ionisation energy), and in none a value changed by over 0.2 eV or only one search found the ion.", "check_in_a_second_code": "Psi4 1.11 repeated ωB97M-V's single points for 56 small molecules drawn at random, from its own first guess and with no search for the electronic state. Of 99 adiabatic ionisation energies and affinities, 88 agree within 0.02 eV (about 0.2% of an ionisation energy, or 1% of an affinity), and 9 differ by over 0.1 eV. In 8 of those Psi4's total energies are the higher, as they would be if it stopped in a higher state. The median difference is 0.3 meV. ", "doubts": ["Some of these results are doubtful; see the notes after them."], "ionisation": {"vertical_ionisation_energy": {"eV": {"ωB97M-V": 8.22, "PBE0-D3(BJ)": 8.31, "r²SCAN-D4": 8.37, "B2GP-PLYP-D3(BJ)": 8.48}, "agreement": "They agree on its sign, and span 0.26 eV (3% of ωB97M-V's).", "of_which_eV": {"spin–orbit": -0.08}}, "adiabatic_ionisation_energy": {"eV": {"ωB97M-V": 7.3, "PBE0-D3(BJ)": 7.36, "r²SCAN-D4": 7.48, "B2GP-PLYP-D3(BJ)": 7.54}, "agreement": "They agree on its sign, and span 0.24 eV (3% of ωB97M-V's).", "of_which_eV": {"zero-point": 0.02, "spin–orbit": 0.04}}, "the_ion's_relaxation_from_the_neutral's_structure_in_ωB97M-V_eV": -1.07, "the_orbital_that_is_emptied_in_ωB97M-V": {"percent_on": {"Pt 5d": 50, "C 2p": 21, "C 2s": 14, "O 2p": 10, "beyond the free atoms' filled and partly filled shells": 6}, "rms_radius_Å": 1.7, "without_that_electron_it_is_a": "doublet"}}, "attachment": {"adiabatic_electron_affinity": {"the_ion_is": "loosely held pieces", "eV": {"ωB97M-V": 0.77, "PBE0-D3(BJ)": 0.93, "r²SCAN-D4": 1.07, "B2GP-PLYP-D3(BJ)": 0.78}, "agreement": "They agree on its sign, and span 0.30 eV (39% of ωB97M-V's).", "of_which_eV": {"zero-point": 0.05, "spin–orbit": -0.06}}, "anion's_vertical_detachment_energy": {"the_ion_is": "loosely held pieces", "eV": {"ωB97M-V": 1.67, "PBE0-D3(BJ)": 1.91, "r²SCAN-D4": 2.04, "B2GP-PLYP-D3(BJ)": 1.79}, "agreement": "They agree on its sign, and span 0.37 eV (22% of ωB97M-V's).", "of_which_eV": {"spin–orbit": 0.01}}, "the_extra_electron's_orbital_in_the_relaxed_anion_in_ωB97M-V": {"percent_on": {"C 2p": 62, "O 2p": 24, "beyond the free atoms' filled and partly filled shells": 14}, "rms_radius_Å": 2.4, "without_that_electron_it_is_a": "singlet"}, "notes": ["At the neutral's structure, Pt(CO)3(CNMe)⁻ isn't bound in these calculations, so no vertical affinity is given.", "Pt(CO)3(CNMe)⁻ has 1 stretched or broken Pt–C bond (6.27 Å). Without the long bond, its pieces are C3O3Pt (Hirshfeld charge -0.92) and C2H3N (Hirshfeld charge -0.09).", "A spectrum is unlikely to show the adiabatic value, since that form is so unlike the neutral, and a barrier may lie between them.", "In the search's def2-SVP, the lowest form with the neutral's bonds is a doublet 0.7 eV higher, which may not be a minimum.", "With its dipole of 6.0 D in ωB97M-V, the neutral may hold an electron very weakly at its own structure, farther out than these bases reach."]}, "breaking": {"a_threshold_is": "The least energy that an electron has to bring, for two parts at rest in their lowest forms. An ion can appear later than that, since no barrier or rate of breaking is calculated, and attachment happens only at the molecule's resonances, which aren't calculated either. A negative threshold means that the step gives out energy. To break a bond into neutrals or an ion pair, an electron usually has to excite the molecule first, which can take several eV more than the energy given. Only the breaks that are listed were calculated, and another, such as one within a ligand or the loss of H2 or HX, may need less.", "breaks": [{"parts": [{"species": "Pt(CO)2(CNMe)", "name": "dicarbonyl(methyl isocyanide)platinum", "spins": {"Pt(CO)2(CNMe)": "singlet", "Pt(CO)2(CNMe)⁺": "doublet", "Pt(CO)2(CNMe)⁻": "doublet"}, "in_ωB97M-V_eV": {"adiabatic ionisation energy": 7.32, "adiabatic electron affinity": 0.62}}, {"species": "CO", "name": "carbon monoxide", "spins": {"CO": "singlet", "CO⁺": "doublet"}, "in_ωB97M-V_eV": {"adiabatic ionisation energy": 14.21}, "notes": ["No form of CO⁻ was found that holds its electron and lies less than 1 eV above CO, in ωB97X-D3(BJ) and without zero-point energy."]}], "thresholds": [{"bond dissociation energy at 0 K": "Pt(CO)3(CNMe) → Pt(CO)2(CNMe) + CO", "eV": {"ωB97M-V": 0.56, "PBE0-D3(BJ)": 0.73, "r²SCAN-D4": 0.82, "B2GP-PLYP-D3(BJ)": 0.73}, "agreement": "They agree on its sign, and span 0.26 eV (46% of ωB97M-V's).", "of_which_eV": {"zero-point": -0.07, "spin–orbit": 0.09}}, {"dissociative ionisation": "e⁻ + Pt(CO)3(CNMe) → Pt(CO)2(CNMe)⁺ + CO + 2 e⁻", "eV": {"ωB97M-V": 7.89, "PBE0-D3(BJ)": 8.2, "r²SCAN-D4": 8.42, "B2GP-PLYP-D3(BJ)": 8.3}, "agreement": "They agree on its sign, and span 0.53 eV (7% of ωB97M-V's).", "of_which_eV": {"zero-point": -0.05, "spin–orbit": 0.09}, "dissociation_energy_of_Pt(CO)3(CNMe)⁺_into_these_in_ωB97M-V_eV": 0.59}, {"dissociative ionisation": "e⁻ + Pt(CO)3(CNMe) → Pt(CO)2(CNMe) + CO⁺ + 2 e⁻", "eV": {"ωB97M-V": 14.78, "PBE0-D3(BJ)": 14.71, "r²SCAN-D4": 14.66, "B2GP-PLYP-D3(BJ)": 14.75}, "agreement": "They agree on its sign, and span 0.12 eV (1% of ωB97M-V's).", "of_which_eV": {"zero-point": -0.06, "spin–orbit": 0.09}, "dissociation_energy_of_Pt(CO)3(CNMe)⁺_into_these_in_ωB97M-V_eV": 7.48}, {"dissociative attachment": "e⁻ + Pt(CO)3(CNMe) → Pt(CO)2(CNMe)⁻ + CO", "eV": {"ωB97M-V": -0.06, "PBE0-D3(BJ)": -0.18, "r²SCAN-D4": -0.3, "B2GP-PLYP-D3(BJ)": -0.09}, "agreement": "They agree on its sign, and span 0.24 eV (400% of ωB97M-V's).", "of_which_eV": {"zero-point": -0.1, "spin–orbit": 0.06}, "dissociation_energy_of_Pt(CO)3(CNMe)⁻_into_these_in_ωB97M-V_eV": 0.71}, {"ion pair": "e⁻ + Pt(CO)3(CNMe) → Pt(CO)2(CNMe)⁻ + CO⁺ + e⁻", "eV": {"ωB97M-V": 14.16, "PBE0-D3(BJ)": 13.8, "r²SCAN-D4": 13.53, "B2GP-PLYP-D3(BJ)": 13.94}, "agreement": "They agree on its sign, and span 0.63 eV (4% of ωB97M-V's).", "of_which_eV": {"zero-point": -0.1, "spin–orbit": 0.06}}]}, {"parts": [{"species": "Pt(CO)3", "name": "tricarbonylplatinum", "spins": {"Pt(CO)3": "singlet", "Pt(CO)3⁺": "doublet", "Pt(CO)3⁻": "doublet"}, "in_ωB97M-V_eV": {"adiabatic ionisation energy": 8.4, "adiabatic electron affinity": 1.12}}, {"species": "CNMe", "name": "methyl isocyanide", "spins": {"CNMe": "singlet", "CNMe⁺": "doublet", "CNMe⁻": "doublet"}, "in_ωB97M-V_eV": {"adiabatic ionisation energy": 11.43, "adiabatic electron affinity, to CNMe⁻ (as loosely held pieces)": -0.23}, "notes": ["CNMe⁻ has 1 stretched or broken N–C bond (3.40 Å). Without the long bond, its pieces are CN (Hirshfeld charge -0.92) and CH3 (Hirshfeld charge -0.08).", "In the search's def2-SVP, the lowest form with the neutral's bonds is a doublet 0.9 eV higher, which may not be a minimum."]}], "thresholds": [{"bond dissociation energy at 0 K": "Pt(CO)3(CNMe) → Pt(CO)3 + CNMe", "eV": {"ωB97M-V": 0.78, "PBE0-D3(BJ)": 0.95, "r²SCAN-D4": 1.01, "B2GP-PLYP-D3(BJ)": 1.0}, "agreement": "They agree on its sign, and span 0.23 eV (29% of ωB97M-V's).", "of_which_eV": {"zero-point": -0.05, "spin–orbit": 0.1}}, {"dissociative ionisation": "e⁻ + Pt(CO)3(CNMe) → Pt(CO)3⁺ + CNMe + 2 e⁻", "eV": {"ωB97M-V": 9.18, "PBE0-D3(BJ)": 9.51, "r²SCAN-D4": 9.73, "B2GP-PLYP-D3(BJ)": 9.66}, "agreement": "They agree on its sign, and span 0.55 eV (6% of ωB97M-V's).", "of_which_eV": {"zero-point": -0.04, "spin–orbit": 0.1}, "dissociation_energy_of_Pt(CO)3(CNMe)⁺_into_these_in_ωB97M-V_eV": 1.88}, {"dissociative ionisation": "e⁻ + Pt(CO)3(CNMe) → Pt(CO)3 + CNMe⁺ + 2 e⁻", "eV": {"ωB97M-V": 12.22, "PBE0-D3(BJ)": 12.13, "r²SCAN-D4": 12.07, "B2GP-PLYP-D3(BJ)": 12.27}, "agreement": "They agree on its sign, and span 0.20 eV (2% of ωB97M-V's).", "of_which_eV": {"zero-point": -0.05, "spin–orbit": 0.1}, "dissociation_energy_of_Pt(CO)3(CNMe)⁺_into_these_in_ωB97M-V_eV": 4.92}, {"dissociative attachment": "e⁻ + Pt(CO)3(CNMe) → Pt(CO)3⁻ + CNMe", "eV": {"ωB97M-V": -0.34, "PBE0-D3(BJ)": -0.48, "r²SCAN-D4": -0.61, "B2GP-PLYP-D3(BJ)": -0.33}, "agreement": "They agree on its sign, and span 0.28 eV (82% of ωB97M-V's).", "of_which_eV": {"zero-point": -0.06, "spin–orbit": 0.08}, "dissociation_energy_of_Pt(CO)3(CNMe)⁻_into_these_in_ωB97M-V_eV": 0.43}, {"dissociative attachment": "e⁻ + Pt(CO)3(CNMe) → Pt(CO)3 + CNMe⁻ (as loosely held pieces)", "eV": {"ωB97M-V": 1.02, "PBE0-D3(BJ)": 1.26, "r²SCAN-D4": 1.11, "B2GP-PLYP-D3(BJ)": 1.17}, "agreement": "They agree on its sign, and span 0.24 eV (24% of ωB97M-V's).", "of_which_eV": {"zero-point": -0.31, "spin–orbit": 0.1}, "dissociation_energy_of_Pt(CO)3(CNMe)⁻_into_these_in_ωB97M-V_eV": 1.79}, {"ion pair": "e⁻ + Pt(CO)3(CNMe) → Pt(CO)3⁺ + CNMe⁻ (as loosely held pieces) + e⁻", "eV": {"ωB97M-V": 9.41, "PBE0-D3(BJ)": 9.83, "r²SCAN-D4": 9.82, "B2GP-PLYP-D3(BJ)": 9.83}, "agreement": "They agree on its sign, and span 0.42 eV (4% of ωB97M-V's).", "of_which_eV": {"zero-point": -0.29, "spin–orbit": 0.1}}]}], "notes": ["In ωB97M-V the lowest dissociative ionisation here is e⁻ + Pt(CO)3(CNMe) → Pt(CO)2(CNMe)⁺ + CO + 2 e⁻, at 7.89 eV. It's the lowest in the other methods too.", "In ωB97M-V the lowest dissociative attachment here is e⁻ + Pt(CO)3(CNMe) → Pt(CO)3⁻ + CNMe, at -0.34 eV. It's the lowest in the other methods too."]}, "structures": [{"species": "Pt(CO)3(CNMe)", "spin": "singlet", "in_ωB97X-D3(BJ)": {"parts": [{"part": "Pt", "count": 1, "Hirshfeld_charge_e": 0.11}, {"part": "CO", "count": 3, "distances_Å": {"Pt–C": 1.961}, "Hirshfeld_charge_e": -0.08}, {"part": "CNMe", "count": 1, "distances_Å": {"Pt–C": 2.048}, "Hirshfeld_charge_e": 0.12}], "angles_degrees": {"C–Pt–C": [108, 111]}, "zero_point_energy_eV": 1.925, "atoms_Å": "Pt 0.000 0.000 0.000; C 0.247 1.783 -0.779; O 0.408 2.821 -1.223; C -0.072 0.084 1.958; O -0.094 0.142 3.097; C 1.395 -1.238 -0.607; O 2.222 -1.944 -0.953; C -1.801 -0.717 -0.659; N -2.822 -1.120 -1.034; C -4.073 -1.613 -1.493; H -4.506 -0.904 -2.213; H -3.928 -2.586 -1.982; H -4.757 -1.731 -0.641"}}, {"species": "Pt(CO)3(CNMe)⁺", "spin": "doublet", "⟨S²⟩_in_ωB97M-V": 0.75, "starts_relaxed": {"by the learned potential": 28, "by DFT": 2}, "in_ωB97X-D3(BJ)": {"parts": [{"part": "Pt", "count": 1, "Hirshfeld_charge_e": 0.29, "Hirshfeld_spin": 0.46}, {"part": "CO", "count": 3, "distances_Å": {"Pt–C": 2.005}, "Hirshfeld_charge_e": 0.13, "Hirshfeld_spin": 0.15}, {"part": "CNMe", "count": 1, "distances_Å": {"Pt–C": 2.043}, "Hirshfeld_charge_e": 0.32, "Hirshfeld_spin": 0.1}], "angles_degrees": {"C–Pt–C": [92, 94, 152, 153]}, "zero_point_energy_eV": 1.943, "atoms_Å": "Pt 0.000 0.000 0.000; C -1.533 1.276 -0.200; O -2.472 1.875 -0.372; C 1.815 -0.492 0.692; O 2.804 -0.910 1.037; C 0.623 0.231 -1.883; O 1.024 0.475 -2.907; C -0.938 -1.025 1.498; N -1.450 -1.561 2.376; C -2.090 -2.247 3.457; H -1.482 -2.124 4.363; H -3.087 -1.812 3.608; H -2.177 -3.311 3.199"}}, {"species": "Pt(CO)3(CNMe)⁻", "spin": "doublet", "⟨S²⟩_in_ωB97M-V": 0.76, "starts_relaxed": {"by the learned potential": 28, "by DFT": 4}, "in_ωB97X-D3(BJ)": {"parts": [{"part": "Pt", "count": 1, "Hirshfeld_charge_e": -0.02, "Hirshfeld_spin": 0.17}, {"part": "CO", "count": 3, "distances_Å": {"Pt–C": 1.905}, "Hirshfeld_charge_e": -0.3, "Hirshfeld_spin": 0.26}, {"part": "CNMe", "count": 1, "distances_Å": {"Pt–C": 6.267}, "Hirshfeld_charge_e": -0.09, "Hirshfeld_spin": 0.04}], "angles_degrees": {"C–Pt–C": [77, 117, 120]}, "zero_point_energy_eV": 1.872, "atoms_Å": "Pt 0.000 0.000 0.000; C -0.176 -0.148 -1.891; O -0.320 -0.239 -3.042; C -0.490 -1.458 1.123; O -0.825 -2.346 1.798; C 0.642 1.628 0.768; O 1.020 2.623 1.233; C -6.193 -0.473 -0.840; N -5.037 -0.476 -0.719; C -3.613 -0.479 -0.568; H -3.132 -0.597 -1.547; H -3.271 0.464 -0.123; H -3.306 -1.305 0.085"}}], "notes_on_the_results": {"doubts": ["ωB97M-V lies 0.41 eV outside the other functionals' range for e⁻ + Pt(CO)3(CNMe) → Pt(CO)3⁺ + CNMe⁻ (as loosely held pieces) + e⁻ (and over 0.3 eV for 2 more thresholds), so the main value is unsure. In smaller compounds of transition metals where it did so, CCSD(T) usually lay towards the others."]}, "run_times": ["ωB97X-D3(BJ) relaxations of a neutral species, with its vibrations, and its single points in four functionals and with spin–orbit coupling, and its ions at that structure, its Hartree–Fock orbitals and its dipole in small fields, in PySCF, 3 runs (7 to 13 atoms): 498 to 1,346 s each on 8 vCPUs (AMD EPYC, Intel Xeon).", "search over the ions' shapes, conformers and spins, with the learned potential OrbMol-v2, 4 runs (6 to 13 atoms): 18 to 62 s each on 4 vCPUs (AMD EPYC, Intel Xeon).", "ωB97X-D3(BJ) relaxations of a cation, with its vibrations, and its single points in four functionals and with spin–orbit coupling, in PySCF, 3 runs (7 to 13 atoms): 608 to 1,125 s each on 8 vCPUs (AMD EPYC).", "ωB97X-D3(BJ) relaxations of an anion, with its vibrations, and its single points in four functionals and with spin–orbit coupling, in PySCF, 3 runs (7 to 13 atoms): 923 to 1,971 s each on 8 vCPUs (AMD EPYC).", "ωB97X-D3(BJ) relaxations of a neutral species, with its vibrations, and its single points in four functionals and with spin–orbit coupling, and its ions at that structure, its Hartree–Fock orbitals and its dipole in small fields, in PySCF, 2 runs (2 to 6 atoms): 21 to 98 s each on 4 vCPUs (AMD EPYC).", "ωB97X-D3(BJ) relaxations of a cation, with its vibrations, and its single points in four functionals and with spin–orbit coupling, in PySCF, 2 runs (2 to 6 atoms): 26 to 166 s each on 4 vCPUs (AMD EPYC).", "ωB97X-D3(BJ) relaxations of an anion, in PySCF (2 atoms): 14 s on 4 vCPUs (AMD EPYC).", "ωB97X-D3(BJ) relaxations of an anion, with its vibrations, and its single points in four functionals and with spin–orbit coupling, in PySCF (6 atoms): 338 s on 4 vCPUs (AMD EPYC)."]}